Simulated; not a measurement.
{"formula": "Pt9Sn2Bi", "space_group": "P4/mmm", "property": "optical response and colour of a metal", "method": {"name": "r²SCAN", "program": "dft", "known_error": "In our tests on 21 metals, its reflectance near 633 nm missed the measured one by 4 percentage points in the median, but by 19 to 28 in copper, TiN and AuAl₂, and in an earlier test by 38 in VN."}, "notes": ["The spectrum is that of independent particles, without local fields or spin–orbit coupling. The free electrons' damping isn't calculated, but taken as 0.1 eV. The transitions between bands are smeared by 0.1 eV, and their lifetimes, which would smooth peaks and dips, are left out.", "A reflectance is a flat surface's at normal incidence, and the colour is that of its mirror reflection in daylight. They and ε are means over polarisations. The film is free-standing and has that mean ε, and the sunlight is AM1.5G. The sphere is far smaller than the wavelength, and a value for a range is a mean over photon energy.", "The lowest plasmon is taken as the first energy at which ε₁ rises through zero with an ε₂ under 2, or under 5 if that zero is sharp. The strongest peak of energy loss can lie far higher. Over 8 eV ε₁ often grazes zero, so the plasmon can be many eV wide, and another zero could have counted. Its energy hasn't been tested against measurement."], "values": {"unscreened_plasma_energy_of_free_electrons_eV": 2.57, "least_unscreened_plasma_energy_over_polarisations_eV": 2.07, "polarisation_of_plasmon_and_onset": "across c", "lowest_plasmon_eV": 21.82, "interband_onset_eV": null, "reflectance_percent": {"450 nm": 60, "550 nm": 60, "633 nm": 62, "650 nm": 62}, "permittivity_at_633_nm": {"ε1": 16, "ε2": 45}, "interband_ε2": {"0.5 eV": 24, "0.75 eV": 25, "1 eV": 18, "1.25 eV": 15, "1.5 eV": 24, "2 eV": 44, "3 eV": 21, "5 eV": 8.6}, "colour_CIELAB": {"L*": 82, "a*": 1, "b*": 1, "C*": 2}, "sunlight_absorbed_by_an_opaque_piece_percent": 44, "daylight_through_a_10_nm_film_percent": 11, "width_of_hyperbolic_range_eV": 0.0, "absorption_of_a_small_sphere_in_water_um2_per_um3": {"400 to 700 nm": 8.7, "700 to 1350 nm": 2.3}, "mean_interband_ε2_from_800_to_2500_nm": 20}, "structure": {"cell": {"a": 4.068, "c": 12.156}, "sites": [["Pt", "1a", 0, 0, 0], ["Pt", "2e", 0, 0.5, 0.5], ["Pt", "2g", 0, 0, 0.3361], ["Pt", "4i", 0, 0.5, 0.1756], ["Sn", "2h", 0.5, 0.5, 0.3377], ["Bi", "1c", 0.5, 0.5, 0]], "relaxed_in": "r²SCAN", "starting_structure": "a calculated one from the Alexandria database"}, "ground_state": {"method": "r²SCAN", "program": "dft", "energy_above_hull_meV_per_atom": 66, "magnetic_order": "none"}, "notes_on_the_results": {"notes": ["The free electrons' plasma energy is 2.57 eV (2.8 across c and 2.1 along c). The plasmon is given for light polarised across c, where the crystal conducts best. That polarisation's ε₁ first rises through zero at 0.48 eV, but with an ε₂ of 33 that is too damped to count as a plasmon. The lowest zero that is sharp, or has little loss, is the plasmon at 21.82 eV.", "Up to 8 eV, the mean ε₂ of the transitions between bands has local peaks of 45 at 2.0 eV and 9.6 at 6.0 eV. For light polarised across c, the ε₂ of the transitions between bands is already over 1 at 0.3 eV, the lowest energy that is looked at, so no onset is given. A clear window, in which it stays under 1 just above the plasmon, is looked for only where the plasmon lies under 5 eV.", "The absorption of a small sphere of it in water has no strong, clear peak between 0.5 and 5 eV, but rises to 57 μm² per μm³ by 5 eV. The sphere's plasmon needs ε₁ near −3.5 and a small ε₂.", "From 2.48 eV to 2.65 eV, ε₁ is negative for one polarisation and positive for another, and that is the widest of several such stretches. But to count as hyperbolic it has to be larger in size than ε₂ in both, and no such range is 0.05 eV wide. Within that stretch it comes nearest at 2.59 eV, where ε is −1.7 + 27i across c and 2.0 + 30i along c.", "The remaining notes are on the crystal's structure and ground state.", "Spin–orbit coupling takes the ground state's density of states at the Fermi level from 0.30 to 0.37 per eV per atom."]}, "run_times": {"this_property": ["r²SCAN single point with independent-particle optics (12 atoms, 288 k-points, 212 bands, k·p interpolation between the k-points): 3.6 min on 4 vCPUs (Intel Xeon)."]}}